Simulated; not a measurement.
{"material": "amorphous Zr₅₃B₂₅Nb₂₂", "nominal_atomic_percent": {"B": 25.0, "Nb": 22.0, "Zr": 53.0}, "how_its_cells_were_made": "The learned potential PET-MAD-S 1.6 cooled 6 melts of about 100 atoms (starting temperature 4000 to 4200 K) at 110 to 120 K/ps, with its pressure corrected to DFT's, to 45% of their starting temperature, and then to 300 K in a few ps. VASP, in r²SCAN at one k-point, without spin, then relaxed each glass's atoms and volume at 0 K. So fast a quench leaves more disorder than a real glass has, and the composition may really crystallise or unmix.", "cell": "Number 1 of 6. One cell's values scatter about the glass's.", "atoms_in_the_cell": {"B": 24, "Nb": 22, "Zr": 52}, "structure": {"method": "A learned potential's quench, relaxed in r²SCAN by VASP.", "cubic_cell_side_angstrom": 12.066, "positions_angstrom": {"B": [[9.54, 7.6, 6.71], [10.74, 6.06, 11.86], [10.94, 3.52, 8.61], [10.14, 10.73, 7.34], [2.3, 5.18, 11.67], [4.74, 2.35, 5.14], [0.36, 8.01, 3.34], [3.15, 4.58, 7.06], [7.15, 5.32, 4.8], [6.02, 5.76, 2.17], [6.59, 2.8, 7.9], [5.28, 11.38, 1.76], [11.74, 11.9, 2.75], [10.32, 4.69, 4.31], [8.68, 9.27, 3.29], [6.49, 10.09, 9.58], [7.39, 5.45, 3.09], [0.4, 1.71, 6.38], [4.36, 5.7, 2.69], [0.65, 9.2, 0.31], [3.73, 4.14, 11.69], [2.05, 1.0, 6.91], [10.15, 6.25, 10.28], [11.33, 2.07, 7.75]], "Nb": [[4.22, 2.46, 7.68], [2.42, 7.87, 11.36], [7.91, 10.7, 1.38], [2.54, 10.58, 7.21], [4.11, 0.27, 5.94], [11.08, 10.98, 0.45], [2.36, 8.41, 8.78], [5.5, 3.85, 3.4], [0.67, 6.73, 0.87], [11.45, 7.01, 5.49], [4.12, 9.95, 9.99], [9.7, 5.36, 1.87], [0.96, 10.57, 10.4], [10.02, 5.81, 8.18], [8.32, 9.73, 11.32], [8.11, 11.32, 8.45], [10.35, 10.98, 9.73], [7.5, 7.62, 1.94], [7.29, 6.87, 6.75], [0.13, 11.96, 7.87], [1.05, 10.01, 2.42], [5.98, 0.48, 8.55]], "Zr": [[2.89, 7.6, 2.35], [6.81, 1.29, 5.83], [9.55, 3.97, 10.78], [11.59, 8.83, 7.71], [5.67, 7.15, 4.15], [11.48, 1.63, 10.39], [8.21, 6.74, 11.46], [9.42, 11.64, 3.4], [3.04, 0.39, 9.26], [7.05, 5.05, 9.02], [9.01, 6.8, 4.32], [0.33, 5.27, 10.08], [0.22, 5.56, 3.37], [8.58, 8.5, 8.8], [8.56, 9.61, 5.86], [4.17, 7.17, 6.94], [1.21, 12.0, 4.77], [2.19, 2.65, 11.03], [7.39, 4.01, 0.96], [11.26, 8.27, 10.71], [10.4, 8.39, 1.78], [5.64, 9.83, 7.19], [5.34, 9.08, 0.71], [6.96, 1.2, 2.29], [8.5, 3.28, 3.79], [8.31, 0.94, 11.21], [8.86, 2.06, 8.53], [5.79, 11.8, 11.4], [11.92, 3.86, 0.67], [6.53, 10.43, 3.84], [4.43, 2.08, 0.84], [5.53, 4.43, 6.3], [3.89, 0.97, 3.19], [8.57, 4.13, 6.47], [2.61, 4.18, 1.92], [3.02, 10.97, 0.46], [1.34, 6.2, 7.34], [11.19, 9.79, 4.74], [1.15, 1.1, 1.45], [10.02, 0.76, 6.05], [10.01, 1.7, 1.26], [5.64, 2.92, 10.36], [3.54, 5.24, 9.45], [1.88, 8.53, 5.27], [11.58, 4.02, 6.21], [1.43, 3.01, 8.23], [2.96, 5.65, 4.71], [4.81, 6.03, 0.23], [11.65, 2.45, 3.69], [3.82, 10.15, 3.7], [5.66, 7.75, 9.72], [2.39, 2.89, 5.25]]}}, "density": {"method": "The volume that VASP's r²SCAN gave after the learned potential's quench.", "known_error": "Against 31 measured amorphous metals it was 3% high on average, and its root-mean-square error in a change was 9%.", "g_per_cm3": 6.66}, "resistivity": {"method": "Calculated by the Kubo–Greenwood formula, in r²SCAN without spin, by our plane-wave PAW DFT code, at 500 eV on a shifted 3×3×3 mesh. The formula's delta function is broadened to a half-width of 0.1 eV at 1/e of its height. The conductivity is averaged over the axes. The structure is VASP's relaxed one, with no thermal motion, so the temperature enters only by the Fermi function. Spin–orbit coupling, localisation beyond the cell, and a real sample's impurities, voids and surfaces are left out.", "known_error": "It narrowly missed our bar on 93 measured amorphous metals with under 40% of Mn, Fe and Co. It was about 10% low on average, and the root-mean-square error of the logarithm was 26% (32% among films), against 53% for one constant. By a split made afterwards, the 71 that are based on transition metals give 21% against 28%, with 83% of clearly different pairs in the right order, where our bar is 85%. All ten that measure over 300 µΩ cm came out at 0.4 to 0.7 of that. Only one of the 93 held nitrogen, and none was a boride or phosphide of an early transition metal.", "cautions": ["Some of these results are doubtful; see the notes after them."], "at_300_k_microohm_cm": 174.0, "at_other_broadenings_microohm_cm": {"0.05 eV": 185.0, "0.2 eV": 170.0, "0.4 eV": 161.0}, "notes_on_the_results": {"cautions": ["In this cell, the program found no broadening at which the conductivity is level at 300 K.", "Among the checked alloys that were calculated at 100 to 200 µΩ cm, one constant did as well as this method (22%), so a small difference from another such alloy may not be real."]}}, "density_of_states": {"method": "Our sums over the same levels, in r²SCAN without spin, by our plane-wave PAW DFT code, each broadened by exp(−x²/s²) with s = 0.15 eV, and counting both spins.", "known_error": "It wasn't checked against measurements. A measured Sommerfeld coefficient is larger than the bare one, by the electrons' coupling to vibrations and spins.", "at_the_fermi_level_per_ev_and_atom": 0.8}, "run_times": ["r²SCAN ground state and Kubo–Greenwood sums in our DFT code (98 atoms): 205 s on 16 vCPUs (AMD EPYC)."]}